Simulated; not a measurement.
{"formula": "SrMgPt2Sn", "space_group": "I-4m2", "property": "relaxed structure and formation energy", "method": {"name": "r²SCAN", "program": "our DFT code", "known_error": "On alloys and other crystals with few anions or none in our tests, it missed measured formation enthalpies by 0.05 eV per atom and volumes by 1.5% on average. Its competing phases and elements may have used any of our builds. Put on one zero, their energies agreed within 0.13 meV per atom in nine of ten, but about one magnetic run in fifty ended in another state."}, "notes": ["A learned potential took the relaxation's first steps, and DFT finished it. No distortion of lower symmetry was looked for, except any that an order of spins or orbitals brings, so the crystal may be unstable against one.", "The values with spin–orbit coupling rest on a further run, with no atom moved. All the others leave it out. In our tests on six compounds, our DFT code and VASP differed by 0.01 eV per atom on average in the coupling's effect on the formation energy.", "The hull is built from a list of measured and predicted phases of these elements, in the same method. Most of those were relaxed by a learned potential and then loosely by DFT, which in a few left the potential's cell as it was.", "In our tests the cohesive energies of 22 transition metals missed by 0.4 eV per atom on average, and a compound carries its elements' errors in proportion.", "The states at the Fermi level are averaged over about 0.1 eV.", "The formation energy is relative to fcc Sr (ferromagnetic in r²SCAN, unlike the real metal; the moments lower that metal by about 8 meV per Sr atom), hcp Mg, fcc Pt and grey Sn.", "Our list of phases has no other structure of this formula, so none was compared.", "r²SCAN puts grey tin, the reference for Sn, about 0.1 eV per atom too far below white tin, the metal (against the real difference in Mehl et al., arXiv:2010.07168). So a metal's formation energy can be about 0.1 eV too high for each Sn atom, as our fit to measured intermetallics also finds, with a wide scatter. That changes its energy above the hull only where elemental Sn is a competing phase."], "structure": {"cell": {"a": 4.36, "c": 11.678}, "sites": [["Sr", "2a", 0, 0, 0], ["Mg", "2c", 0, 0.5, 0.25], ["Pt", "4e", 0, 0, 0.3867], ["Sn", "2d", 0, 0.5, 0.75]], "relaxed_in": "r²SCAN", "before_relaxation": {"source": "a calculated one from the Alexandria database", "space_group": "I-4m2", "cell": {"a": 4.382, "c": 11.824}, "sites": [["Sr", "2a", 0, 0, 0], ["Mg", "2c", 0, 0.5, 0.25], ["Pt", "4e", 0, 0, 0.3867], ["Sn", "2d", 0, 0.5, 0.75]]}}, "values": {"formation_energy_eV_per_atom": -0.877, "energy_above_hull_meV_per_atom": 48, "cohesive_energy_eV_per_atom": 4.5, "band_gap_eV": 0.0, "states_at_fermi_level_per_eV_per_atom": 0.43, "unenhanced_sommerfeld_coefficient_mJ_per_K2_per_mol_of_atoms": 1.02, "density_g_per_cm3": 9.29, "volume_Å3_per_atom": 22.2, "magnetic_order": "none", "formation_energy_with_spin_orbit_eV_per_atom": -0.849, "band_gap_with_spin_orbit_eV": 0.0, "states_at_fermi_level_with_spin_orbit_per_eV_per_atom": 0.43, "dimensions_of_bonding": 3, "is_polar": false, "nearest_neighbours_Å": {"Pt–Pt": 2.65, "Mg–Pt": 2.7, "Pt–Sn": 2.7, "Sr–Pt": 3.35}, "neighbours": {"Sr": "8 Pt at 3.35 Å, 4 Mg at 3.64 Å and 4 Sn at 3.64 Å", "Mg": "4 Pt at 2.70 Å, 4 Sn at 3.08 Å and 4 Sr at 3.64 Å [distorted cuboctahedron]", "Pt": "1 Pt at 2.65 Å, 2 Mg at 2.70 Å, 2 Sn at 2.70 Å and 4 Sr at 3.35 Å", "Sn": "4 Pt at 2.70 Å, 4 Mg at 3.08 Å and 4 Sr at 3.64 Å [distorted cuboctahedron]"}, "lowest_mixture_of_other_formulas": [{"formula": "SrPtSn", "space_group": "Pnma", "share_of_atoms": 0.6, "formation_energy_eV_per_atom": -0.934, "structure_is_from": "the Materials Project"}, {"formula": "MgPt", "space_group": "P4/mmm", "share_of_atoms": 0.4, "formation_energy_eV_per_atom": -0.912, "structure_is_by_analogy": true}], "energy_above_that_mixture_meV_per_atom": 48}, "notes_on_the_results": {"notes": ["No lower state came from starting with parallel or opposed spins."]}, "run_times": {"relaxation_and_ground_state": ["The learned potential PET-MAD, first guess at the structure, which DFT may not use (5 atoms): 10 s on 4 vCPUs (AMD EPYC).", "Our DFT code, r²SCAN single point, 11 runs: from 7 s (5 atoms, 288 k-points, light settings) to 22 s (10 atoms, 144 k-points, spin-polarised, light settings) on 4 vCPUs (AMD EPYC), summing to 2.4 min.", "Our DFT code, r²SCAN relaxation (5 atoms, 400 k-points, 5 steps): 18 s on 4 vCPUs (AMD EPYC).", "Our DFT code, r²SCAN single point with band energies (5 atoms, 400 k-points, bands at 184 k-points): 21 s on 4 vCPUs (AMD EPYC).", "Our DFT code, r²SCAN single point with density of states (5 atoms, 243 k-points, 1,944-point k-mesh for the density of states): 20 s on 4 vCPUs (AMD EPYC).", "Our DFT code, r²SCAN+SOC single point with density of states (5 atoms, 243 k-points, 1,944-point k-mesh for the density of states): 18 s on 16 vCPUs (AMD EPYC).", "Together these used 19 vCPU-minutes."]}}